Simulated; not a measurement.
{"material": "HfO2 with Ce on 6.25% of the cation sites, as a (111) film at 0% biaxial strain", "series": ["Fluorite oxides with 2 Ce on cation sites, in a cell of 32 formula units, as a (111) film at 0% strain: the host changes", "HfO2 with 2 X on cation sites, in a cell of 32 formula units, as a (111) film at 0% strain: the element X changes", "HfO2 with n Ce on cation sites, in a cell of 32 formula units, as a (111) film at 0% strain: the number n changes", "HfO2 with 2 Ce on cation sites, in a cell of 32 formula units, as a (111) film: the strain changes"], "method": "Plane-wave PAW DFT in our DFT code, with static nuclei, in a neutral periodic cell of 32 formula units, Hf30Ce2O64. Structures were searched with the learned potential PET-MAD, which also proposed the steps, and relaxed on r²SCAN+rVV10's forces at the k-point (¼, ¼, ¼). Values in r²SCAN, PBEsol and LDA are each relaxed again in that functional, on its own lattice, and HSE06's are single points on the r²SCAN+rVV10 structures. Energies, gaps and charges are taken on four k-points that include Γ, after a search for lower electronic states, which also tries spin in the main method, and in the others if the gap is narrow. A gap is between the last filled and the first empty level there, a defect's included. The smooth cutoff is centred at 570 eV, or 510 eV in HSE06. The film is a bulk cell with no surfaces, whose plane is held at this strain from the same composition's stress-free polar phase (positive is tensile). It can stretch and shear out of that plane. The polar phase's long axis is a, its polar and spacer layers alternate along b, and its polar axis is c. Space groups are those of the pure oxides. Each phase was tested for a plateau by relaxing its atoms further, towards 0.001 eV/Å, and then its cell if they moved, and any fall of over 0.5 meV per formula unit was kept. The cations are in one fixed quasi-random arrangement. Coordinations are Hoppe's effective ones, with their weighted bond lengths. The search for the tetragonal phase leans against forms in which Hf and Zr lose their eighth bond, and of two searches for a sevenfold phase, one that keeps it whole is preferred to one that half collapses. Each rival phase is clamped to the same plane, in the lowest of the orientations that fit it best. The polar phase has the film's named orientation, and is listed again in its own lowest one, which is the fair match for its rivals. Lattices are in the first one's axes. The orientations that are tried follow the pure phase's shape and symmetry, so with dopants or vacancies an untried one can lie lower. The other methods keep the main one's orientations, which needn't be their lowest, as the functionals differ in how far they favour a denser one. A phase that wasn't found may last in an orientation that fits less well. Two cells' levels are lined up by the mean electrostatic potential at their O atoms. There is no vibrational, surface or interface energy.", "known_errors": ["The checks against measurements give mean differences, for r²SCAN+rVV10 unless another method is named. Our marks were set beforehand. A value's is in brackets, and changes between compositions or stresses have to be within 50% of their size, with 80% going the right way.", "The polar phase's lattice constants, against measured ones of HfO2 with Ce, Y or Zr and of ZrO2: 0.6% off on 16 values (mark 1%). This met our marks.", "The HSE06 gap, against a film of Hf0.5Zr0.5O2: 6% too high on 1 value (mark 10%). This met our marks.", "The tetragonal phase's energy over the monoclinic's at 0 K, against the heats of that change in hot HfO2 and ZrO2: 28% too high on 2 values (mark 30%); the change is 98% off. This missed our marks.", "Whether the dopants with which one lab found a high remanent polarisation (Y, La, Sr, Ba, Nd, Sm and Er) favour polar over monoclinic HfO2, at 6.25%, more than those with a low one (Al, Ga, In, Mg, Co and Ni): 42 of 42 pairs go the right way. This met our marks. The order within either group wasn't tested.", "Which way HfO2's phases move with more Y, Sr, Ba, Mg or Ce, against experiment: 5 of 6 go the right way. This met our marks. The wrong one is Mg's.", "Other dopants weren't checked, nor the effects of vacancies or strain.", "VASP's r²SCAN+rVV10 differs by 6% on 23 energies (of 36 meV per formula unit on average).", "In undoped crystals, on 33 energies (of 47 meV per formula unit on average), the differences from the RPA are 6% for r²SCAN+rVV10, 33% for r²SCAN, 13% for PBEsol, 35% for LDA and 50% for HSE06.", "A doped cell's stress-free phases are searched twice, the second time harder. So a lower form may remain.", "Another quasi-random arrangement of the dopants changed 84 energies between phases by 24% on average, and 28 meV per formula unit at most."], "doubts": ["Some of these results are doubtful; see the notes after them."], "energy_over_the_polar_phase_meV_per_formula_unit": {"monoclinic (P2₁/c)": {"r²SCAN+rVV10": 46.0, "r²SCAN": 24.2, "PBEsol": 36.4, "HSE06": 11.1, "methods_agree_on_the_sign": "yes among these, but there is no value in LDA"}, "antipolar orthorhombic (Pbca)": {"r²SCAN+rVV10": -14.3, "r²SCAN": -10.6, "PBEsol": -11.6, "LDA": -13.4, "HSE06": -8.9, "methods_agree_on_the_sign": "yes"}, "tetragonal (P4₂/nmc)": {"r²SCAN+rVV10": 67.9, "r²SCAN": 70.0, "PBEsol": 60.9, "LDA": 52.5, "HSE06": 64.9, "methods_agree_on_the_sign": "yes"}, "best-oriented polar": {"r²SCAN+rVV10": 0.0, "r²SCAN": 0.0, "PBEsol": 0.0, "LDA": 0.0, "HSE06": 0.0, "methods_agree_on_the_sign": "too close to tell"}}, "lowest_of_these": {"r²SCAN+rVV10": "antipolar", "r²SCAN": "antipolar", "PBEsol": "antipolar", "LDA": "antipolar", "HSE06": "antipolar"}, "changes": {"from": "HfO2 with Ce on 6.25% of the cation sites, stress-free", "the monoclinic (P2₁/c) phase's energy over that of the polar phase in the film's named orientation, in meV per formula unit": {"r²SCAN+rVV10": 73.7, "r²SCAN": 69.8, "PBEsol": 81.8, "HSE06": 67.2, "methods_agree_on_the_sign": "yes among these, but there is no value in LDA"}, "the antipolar orthorhombic (Pbca) phase's energy over that of the polar phase in the film's named orientation, in meV per formula unit": {"r²SCAN+rVV10": 0.6, "r²SCAN": 0.5, "PBEsol": 0.5, "LDA": 0.5, "HSE06": 0.2, "methods_agree_on_the_sign": "too close to tell"}, "the tetragonal (P4₂/nmc) phase's energy over that of the polar phase in the film's named orientation, in meV per formula unit": {"r²SCAN+rVV10": 0.7, "r²SCAN": 0.3, "PBEsol": 0.7, "LDA": 1.7, "HSE06": 0.7, "methods_agree_on_the_sign": "too close to tell"}, "the polar phase's gap, in eV": {"r²SCAN+rVV10": -0.01, "r²SCAN": -0.01, "PBEsol": -0.01, "LDA": -0.01, "HSE06": -0.01, "methods_agree_on_the_sign": "too close to tell"}, "the polar phase's last filled and first empty levels, in eV": {"HSE06": [0.0, -0.01]}}, "phases": {"polar orthorhombic (Pca2₁)": {"search": "PET-MAD relaxed 17 starts, of which 17 kept this phase, and r²SCAN+rVV10 refined 1.", "r²SCAN+rVV10": {"a_b_c_A": [5.248, 5.051, 5.077], "volume_per_cation_site_A3": 33.64, "by_element": {"Ce": {"coordination": 6.7, "bond_A": 2.261, "bader_charge_e": 2.41}, "Hf": {"coordination": 6.8, "bond_A": 2.135, "bader_charge_e": 2.73}, "O": {"coordination": 3.4, "bond_A": 2.139, "bader_charge_e": -1.36}}, "mean_anion_shifts_from_fluorite_A": {"tetragonal_along_a": 0.348, "polar_along_c": 0.279, "antipolar_along_c": 0.281}, "mean_stress_in_the_plane_GPa": 0.3, "rms_shift_from_the_pure_phase_A": 0.07}, "r²SCAN": {"a_b_c_A": [5.264, 5.063, 5.093]}, "PBEsol": {"a_b_c_A": [5.244, 5.05, 5.074]}, "LDA": {"a_b_c_A": [5.196, 5.011, 5.031], "angles_deg": [89.9, 90.0, 90.0]}, "gap_eV": {"r²SCAN+rVV10": 2.38, "r²SCAN": 2.33, "PBEsol": 2.09, "LDA": 2.15, "HSE06": 4.01}}, "monoclinic (P2₁/c)": {"search": "PET-MAD relaxed 18 starts, of which 18 kept this phase, and r²SCAN+rVV10 refined 2.", "r²SCAN+rVV10": {"a_b_c_A": [5.067, 5.184, 5.402], "angles_deg": [85.0, 88.4, 90.5], "volume_per_cation_site_A3": 35.32, "by_element": {"Ce": {"coordination": 6.3, "bond_A": 2.255, "bader_charge_e": 2.42}, "Hf": {"coordination": 6.2, "bond_A": 2.114, "bader_charge_e": 2.73}, "O": {"coordination": 3.2, "bond_A": 2.123, "bader_charge_e": -1.36}}, "mean_stress_in_the_plane_GPa": 2.3}, "r²SCAN": {"a_b_c_A": [5.078, 5.199, 5.427], "angles_deg": [84.9, 88.3, 90.6]}, "PBEsol": {"a_b_c_A": [5.067, 5.184, 5.402], "angles_deg": [85.0, 88.3, 90.5]}, "gap_eV": {"r²SCAN+rVV10": 2.52, "r²SCAN": 2.45, "PBEsol": 2.23, "HSE06": 4.16}, "last_filled_and_first_empty_levels'_shifts_from_the_polar_phase_eV": {"HSE06": [-0.2, -0.05]}}, "antipolar orthorhombic (Pbca)": {"search": "PET-MAD relaxed 20 starts, of which 20 kept this phase, and r²SCAN+rVV10 refined 2.", "r²SCAN+rVV10": {"a_b_c_A": [5.24, 5.034, 5.072], "angles_deg": [90.1, 90.1, 90.3], "volume_per_cation_site_A3": 33.45, "by_element": {"Ce": {"coordination": 6.8, "bond_A": 2.262, "bader_charge_e": 2.41}, "Hf": {"coordination": 6.9, "bond_A": 2.138, "bader_charge_e": 2.73}, "O": {"coordination": 3.4, "bond_A": 2.141, "bader_charge_e": -1.36}}, "mean_stress_in_the_plane_GPa": 0.7}, "r²SCAN": {"a_b_c_A": [5.253, 5.048, 5.088], "angles_deg": [90.1, 90.2, 90.3]}, "PBEsol": {"a_b_c_A": [5.237, 5.033, 5.07], "angles_deg": [90.1, 90.1, 90.3]}, "LDA": {"a_b_c_A": [5.193, 4.993, 5.026], "angles_deg": [90.2, 90.1, 90.2]}, "gap_eV": {"r²SCAN+rVV10": 2.52, "r²SCAN": 2.46, "PBEsol": 2.23, "LDA": 2.3, "HSE06": 4.14}, "last_filled_and_first_empty_levels'_shifts_from_the_polar_phase_eV": {"HSE06": [-0.11, 0.02]}}, "tetragonal (P4₂/nmc)": {"search": "PET-MAD relaxed 19 starts, of which 19 kept this phase, and r²SCAN+rVV10 refined 4.", "r²SCAN+rVV10": {"a_b_c_A": [5.203, 5.068, 5.073], "angles_deg": [89.8, 90.5, 90.3], "volume_per_cation_site_A3": 33.44, "by_element": {"Ce": {"coordination": 7.5, "bond_A": 2.29, "bader_charge_e": 2.42}, "Hf": {"coordination": 6.6, "bond_A": 2.14, "bader_charge_e": 2.74}, "O": {"coordination": 3.3, "bond_A": 2.148, "bader_charge_e": -1.36}}, "mean_stress_in_the_plane_GPa": 0.2, "rms_shift_from_the_pure_phase_A": 0.06, "share_of_Hf_and_Zr_with_eight_bonds_of_those_that_vacancies_allow": 1}, "r²SCAN": {"a_b_c_A": [5.226, 5.08, 5.085], "angles_deg": [89.8, 90.5, 90.2]}, "PBEsol": {"a_b_c_A": [5.191, 5.065, 5.071], "angles_deg": [89.8, 90.6, 90.4]}, "LDA": {"a_b_c_A": [5.13, 5.024, 5.031], "angles_deg": [89.7, 90.8, 90.6]}, "gap_eV": {"r²SCAN+rVV10": 2.74, "r²SCAN": 2.67, "PBEsol": 2.43, "LDA": 2.49, "HSE06": 4.27}, "last_filled_and_first_empty_levels'_shifts_from_the_polar_phase_eV": {"HSE06": [-0.19, 0.07]}}, "non-polar orthorhombic (Pbcn)": {"search": "PET-MAD relaxed 2 starts, of which 0 kept this phase, and r²SCAN+rVV10 refined 1.", "not_found": "In r²SCAN+rVV10 it relaxed to a structure nearer to the monoclinic phase. It ended 0.20 Å rms from the pure monoclinic phase, with 0 atoms over 0.7 Å from its sites, and 38% of the way to the Pbcn phase. That end lies at +48.3 meV per formula unit from the polar phase."}, "best-oriented polar": {"search": "PET-MAD relaxed 20 starts, of which 20 kept this phase, and r²SCAN+rVV10 refined 2.", "r²SCAN+rVV10": {"a_b_c_A": [5.248, 5.051, 5.077], "volume_per_cation_site_A3": 33.64, "by_element": {"Ce": {"coordination": 6.7, "bond_A": 2.261, "bader_charge_e": 2.41}, "Hf": {"coordination": 6.8, "bond_A": 2.135, "bader_charge_e": 2.73}, "O": {"coordination": 3.4, "bond_A": 2.139, "bader_charge_e": -1.36}}, "mean_stress_in_the_plane_GPa": 0.3}, "r²SCAN": {"a_b_c_A": [5.264, 5.063, 5.093]}, "PBEsol": {"a_b_c_A": [5.244, 5.05, 5.074]}, "LDA": {"a_b_c_A": [5.196, 5.011, 5.031], "angles_deg": [89.9, 90.0, 90.0]}, "gap_eV": {"r²SCAN+rVV10": 2.38, "r²SCAN": 2.33, "PBEsol": 2.09, "LDA": 2.15, "HSE06": 4.01}, "last_filled_and_first_empty_levels'_shifts_from_the_polar_phase_eV": {"HSE06": [0.0, 0.0]}}}, "r²SCAN+rVV10_structure_of_the_polar_phase": {"cell_A": [[10.496, 0.009, 0.008], [-0.007, 10.101, 0.008], [-0.007, 0.009, 10.153]], "fractional_positions": {"Ce": "0.0103 0.0007 0.0054; 0.2404 0.5025 0.2541", "Hf": "0.0158 0.0097 0.4997; 0.9819 0.2434 0.2525; 0.9826 0.2426 0.7512; 0.0151 0.5101 0.9976; 0.0139 0.5095 0.5037; 0.9831 0.7387 0.2515; 0.9842 0.7389 0.7456; 0.2375 0.0099 0.2536; 0.2333 0.0097 0.7479; 0.2663 0.2380 0.9947; 0.2665 0.2396 0.5026; 0.2336 0.5083 0.7507; 0.2684 0.7401 0.9999; 0.2671 0.7460 0.5034; 0.5171 0.0077 0.9979; 0.5175 0.0105 0.4999; 0.4857 0.2392 0.2469; 0.4842 0.2417 0.7502; 0.5163 0.5082 0.9982; 0.5164 0.5108 0.4997; 0.4863 0.7459 0.2501; 0.4839 0.7420 0.7499; 0.7340 0.0103 0.2495; 0.7332 0.0088 0.7485; 0.7638 0.2453 0.0000; 0.7662 0.2426 0.5002; 0.7327 0.5097 0.2502; 0.7325 0.5085 0.7476; 0.7646 0.7374 0.9974; 0.7657 0.7435 0.4998", "O": "0.1366 0.1466 0.1286; 0.1172 0.1476 0.3761; 0.1320 0.1453 0.6243; 0.1218 0.1498 0.8703; 0.0603 0.4088 0.1770; 0.1771 0.4081 0.4465; 0.0627 0.4139 0.6870; 0.1851 0.4121 0.9344; 0.1264 0.6535 0.1207; 0.1145 0.6486 0.3805; 0.1340 0.6448 0.6254; 0.1170 0.6434 0.8725; 0.0716 0.9105 0.2005; 0.1876 0.9164 0.4391; 0.0654 0.9107 0.6819; 0.1894 0.9062 0.9251; 0.3851 0.1003 0.1234; 0.3695 0.1094 0.3751; 0.3838 0.1066 0.6239; 0.3681 0.1031 0.8728; 0.3206 0.3288 0.1714; 0.4257 0.3494 0.4205; 0.3157 0.3387 0.6815; 0.4336 0.3399 0.9277; 0.3914 0.6135 0.1211; 0.3731 0.6165 0.3809; 0.3832 0.6057 0.6267; 0.3668 0.6049 0.8747; 0.3174 0.8406 0.1808; 0.4337 0.8465 0.4287; 0.3181 0.8408 0.6808; 0.4364 0.8388 0.9296; 0.6322 0.1454 0.1243; 0.6173 0.1465 0.3751; 0.6338 0.1456 0.6249; 0.6145 0.1442 0.8749; 0.5647 0.4112 0.1782; 0.6810 0.4106 0.4302; 0.5652 0.4098 0.6779; 0.6819 0.4107 0.9273; 0.6353 0.6454 0.1254; 0.6176 0.6467 0.3752; 0.6327 0.6456 0.6247; 0.6165 0.6443 0.8742; 0.5705 0.9108 0.1786; 0.6837 0.9111 0.4277; 0.5665 0.9106 0.6787; 0.6862 0.9099 0.9286; 0.8765 0.1147 0.1308; 0.8666 0.1060 0.3767; 0.8836 0.1064 0.6248; 0.8589 0.1133 0.8712; 0.8135 0.3431 0.1810; 0.9312 0.3423 0.4297; 0.8161 0.3418 0.6779; 0.9332 0.3392 0.9319; 0.8810 0.6057 0.1240; 0.8656 0.6071 0.3744; 0.8810 0.6063 0.6237; 0.8655 0.5997 0.8727; 0.8245 0.8481 0.1705; 0.9327 0.8405 0.4316; 0.8161 0.8407 0.6784; 0.9312 0.8264 0.9222"}}, "notes_on_the_results": {"doubts": ["The cell that is listed as the monoclinic phase is strongly distorted, and lies 34% of the way to the tetragonal phase.", "In LDA, the monoclinic phase relaxed to a structure nearer to the polar phase. It ended 0.38 Å rms from the pure polar phase, with 8 atoms over 0.7 Å from its sites, and 47% of the way to the monoclinic phase."]}, "run_times": ["one phase's search with PET-MAD, and its r²SCAN+rVV10 relaxations in our DFT code, 10 runs (96 atoms): 197 to 519 s each on 4 vCPUs (AMD EPYC).", "tighter r²SCAN+rVV10 relaxations of the phases in our DFT code, 6 runs (96 atoms): 58 to 222 s each on 8 vCPUs (AMD EPYC, Intel Xeon).", "one phase's r²SCAN+rVV10 relaxations in our DFT code as a clamped film, with starts and steps from PET-MAD, 6 runs (96 atoms): 187 to 1,447 s each on 8 vCPUs (AMD EPYC, Intel Xeon).", "r²SCAN+rVV10 single points in our DFT code, with a search for lower electronic states and Bader charges (96 atoms): 6,684 s on 8 vCPUs (Intel Xeon).", "the phases, bands and saddle relaxed again in r²SCAN, in our DFT code, with steps from PET-MAD (96 atoms): 2,539 s on 8 vCPUs (Intel Xeon).", "tighter r²SCAN relaxations of the phases in our DFT code (96 atoms): 531 s on 8 vCPUs (Intel Xeon).", "r²SCAN single points in our DFT code, with a search for lower electronic states (96 atoms): 1,435 s on 8 vCPUs (Intel Xeon).", "the phases, bands and saddle relaxed again in PBEsol, in our DFT code, with steps from PET-MAD (96 atoms): 3,434 s on 8 vCPUs (Intel Xeon).", "tighter PBEsol relaxations of the phases in our DFT code (96 atoms): 269 s on 8 vCPUs (Intel Xeon).", "PBEsol single points in our DFT code, with a search for lower electronic states (96 atoms): 1,242 s on 8 vCPUs (Intel Xeon).", "the phases, bands and saddle relaxed again in LDA, in our DFT code, with steps from PET-MAD (96 atoms): 2,353 s on 8 vCPUs (Intel Xeon).", "tighter LDA relaxations of the phases in our DFT code (96 atoms): 247 s on 8 vCPUs (Intel Xeon).", "LDA single points in our DFT code, with a search for lower electronic states (96 atoms): 368 s on 8 vCPUs (AMD EPYC).", "HSE06 single points in our DFT code, with a search for lower electronic states (96 atoms): 7,212 s on 16 vCPUs (Intel Xeon).", "r²SCAN+rVV10 single points in our DFT code, with a search for lower electronic states (96 atoms): 625 s on 8 vCPUs (Intel Xeon).", "HSE06 single points in our DFT code, with a search for lower electronic states (96 atoms): 113 s on one H100."]}